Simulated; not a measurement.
{"formula": "Ca4InGe3", "space_group": "Pmm2", "property": "electric field gradients and quadrupole couplings", "method": {"name": "r²SCAN", "program": "dft", "known_error": "In our tests on 74 crystals, 83 quadrupole couplings of various elements lay typically 10% from the measured ones, and within 25% four times in five, though small ones can be far off."}, "notes": ["The gradients are for atoms at rest. Vzz is the tensor's principal value of largest size. A coupling is the size of eQVzz/h, for the isotope's tabulated quadrupole moment Q (Stone, IAEA, INDC(NDS)-0833, 2021). A site's number counts its element's sites in the structure's order.", "Spin–orbit coupling is left out, which can move the gradients at and beside In. In our tests it moved some heavy elements' by next to nothing, and Bi's in Bi₂Se₃ by over half."], "caution": "Some of these results are doubtful; see the notes after them.", "structure": {"cell": {"a": 4.182, "b": 4.571, "c": 10.989}, "sites": [["Ca", "1a", 0, 0, 0], ["Ca", "1b", 0, 0.5, 0.4835], ["Ca", "1c", 0.5, 0, 0.2623], ["Ca", "1d", 0.5, 0.5, 0.7684], ["In", "1a", 0, 0, 0.7008], ["Ge", "1b", 0, 0.5, 0.2007], ["Ge", "1c", 0.5, 0, 0.5424], ["Ge", "1d", 0.5, 0.5, 0.0561]], "relaxed_in": "r²SCAN", "starting_structure": "a guess, made by putting other elements into a structure that a learned potential had relaxed, and scaling its cell"}, "values": {"sites": {"Ca1": {"Vzz_1e21_V_per_m2": 0.6, "asymmetry": 0.19, "isotope": "43Ca", "quadrupole_coupling_size_MHz": 0.59, "highest_NQR_line_MHz": 0.126}, "Ca2": {"Vzz_1e21_V_per_m2": -0.61, "asymmetry": 0.5, "isotope": "43Ca", "quadrupole_coupling_size_MHz": 0.598, "highest_NQR_line_MHz": 0.125}, "Ca3": {"Vzz_1e21_V_per_m2": 0.76, "asymmetry": 0.39, "isotope": "43Ca", "quadrupole_coupling_size_MHz": 0.748, "highest_NQR_line_MHz": 0.158}, "Ca4": {"Vzz_1e21_V_per_m2": -1.71, "asymmetry": 0.11, "isotope": "43Ca", "quadrupole_coupling_size_MHz": 1.69, "highest_NQR_line_MHz": 0.361}, "In": {"Vzz_1e21_V_per_m2": 4.51, "asymmetry": 0.88, "Vzz_axis": "along a", "isotope": "115In", "quadrupole_coupling_size_MHz": 84.2, "highest_NQR_line_MHz": 13.1}, "Ge1": {"Vzz_1e21_V_per_m2": -11.5, "asymmetry": 0.9, "isotope": "73Ge", "quadrupole_coupling_size_MHz": 54.4, "highest_NQR_line_MHz": 8.44}, "Ge2": {"Vzz_1e21_V_per_m2": -4.07, "asymmetry": 0.23, "isotope": "73Ge", "quadrupole_coupling_size_MHz": 19.3, "highest_NQR_line_MHz": 3.2}, "Ge3": {"Vzz_1e21_V_per_m2": -11.8, "asymmetry": 0.8, "isotope": "73Ge", "quadrupole_coupling_size_MHz": 56.1, "highest_NQR_line_MHz": 8.85}}}, "ground_state": {"method": "r²SCAN", "program": "dft", "energy_above_hull_meV_per_atom": 11, "magnetic_order": "none"}, "notes_on_the_results": {"notes": ["By Löwdin's projections, In's p orbital along the axis of Vzz holds 0.68 electrons, and the two across it 0.93 each on average. These counts move charge from anions to cations, so they compare only between sites with like neighbours, and to about 0.03 electron. In our tests such counts followed large changes of a gradient, but not always those of about 10%.", "At Ca1, Ca2, Ca3, Ca4, Ge1, Ge2 and Ge3, a coarser mesh of k-points may change the gradient by up to a quarter, or by 0.04 × 10²¹ V/m² where it is small.", "Where the asymmetry is near 1, Vzz's sign and axis say little."]}, "run_times": {"this_property": ["r²SCAN single point with electric field gradients, 2 runs (8 atoms): 18 s (880 k-points) and 28 s (1,820 k-points) on 16 vCPUs (AMD EPYC).", "r²SCAN single point (8 atoms, 432 k-points): 45 s on 4 vCPUs (AMD EPYC).", "Together these used 15 vCPU-minutes."]}}